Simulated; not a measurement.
{"formula": "(XeF2)(IF5)", "space_group": "I4/m", "property": "band gap under pressure", "method": {"name": "r²SCAN+rVV10, from cells of slightly less and more volume with the shape and atoms relaxed, at 0 K", "program": "dft", "known_error": "In our tests of r²SCAN on nine mostly stiff crystals without moments, the gap's dE/d ln V was on average 1.0 eV from the measured one and its dE/dP 7 meV per GPa, though a soft crystal's error per GPa can be many times that."}, "notes": ["Its molecules, chains or layers are only weakly bound to one another, so the modulus, and any slope per GPa, is rough.", "The slopes leave out spin–orbit coupling, which can change them.", "The remaining notes are on the crystal's structure and ground state.", "In a crystal of molecules, the gap in r²SCAN+rVV10 was typically 35 to 45% narrower than by G₀W₀ in our tests."], "structure": {"cell": {"a": 7.468, "c": 10.64}, "sites": [["Xe", "4c", 0, 0.5, 0], ["I", "4e", 0, 0, 0.2082], ["F", "4e", 0, 0, 0.3817], ["F", "8h", 0.1033, 0.2488, 0], ["F", "16i", 0.0643, 0.7573, 0.2387]], "relaxed_in": "r²SCAN+rVV10", "starting_structure": "a measured one from the Crystallography Open Database"}, "values": {"gap_slope_with_pressure_meV_per_GPa": -94.5, "gap_slope_with_log_volume_eV": 1.66, "least_direct_gap_slope_with_log_volume_eV": 1.39, "hydrostatic_bulk_modulus_GPa": 17.5}, "ground_state": {"method": "r²SCAN+rVV10", "program": "dft", "energy_above_hull_meV_per_atom": 0, "band_gap_eV": 3.68, "band_gap_with_spin_orbit_eV": 3.62, "magnetic_order": "none"}, "notes_on_the_results": {"notes": ["With 2% less and more volume (steps of 0.02 in ln V), and the shape and atoms relaxed, the pressure changes by +0.38 and −0.32 GPa, which is a bulk modulus of 17.5 GPa. Each 1% of volume changes a by 0.32% and c by 0.36%.", "The r²SCAN+rVV10 gap changes by −34 meV when squeezed and by +32 meV when stretched, so dE/d ln V is 1.66 eV and dE/dP is −94.5 meV per GPa.", "The least direct gap changes by −29 meV when squeezed and by +27 meV when stretched, so its dE/d ln V is 1.39 eV and its dE/dP is −79.2 meV per GPa.", "The remaining notes are on the crystal's structure and ground state.", "Its volume ends 7% smaller than in the measured structure from which it began. The calculation leaves out thermal and zero-point expansion."]}, "run_times": {"this_property": ["r²SCAN+rVV10 relaxation in a fixed cell, 5 runs (18 atoms, 5×5×5 k-mesh): from 5 s (1 step) to 16 s (4 steps) on 16 vCPUs, summing to 55 s.", "r²SCAN+rVV10 single point with band energies, 3 runs (18 atoms, 3×3×3 k-mesh, bands at 15 k-points): 13 s each on 4 vCPUs (Intel Xeon), summing to 39 s.", "Together these used 17 vCPU-minutes."]}}